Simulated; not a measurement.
{"formula": "LaAs2", "space_group": "Cc", "property": "core-level shift in X-ray photoemission", "of": {"line": "As 3d", "reference": "arsenic, in space group 166"}, "method": {"name": "r²SCAN without spin–orbit coupling, with a core electron taken out of one atom in a supercell of 48 atoms, and the valence electrons relaxed (ΔSCF). Our own script subtracts the reference crystal's result", "program": "VASP 6.6.1, with our DFT code and pydefect 0.10.1 for a charged supercell's images", "known_error": "In our tests on 31 lines of mostly covalent crystals with a gap and no oxygen or halogen, it missed the measured shifts by 0.3 eV on average, usually too high, and by about 0.9 in diamond, AlN and ZnS, while in ionic oxides most shifts were about 1 eV too high."}, "notes": ["The hole leaves the supercell charged. The screening part includes a correction of +0.12 eV for its periodic images, with the electrons' permittivity of 15.5 to 16.5 that our DFT code gives in r²SCAN.", "Counted from the valence band's top, as the known error's measurements of such crystals are too, a shift tells as much of that top as of the atom's charge. Counted from the Fermi level, as most spectra are, the line would lie higher by up to that top's real distance from the conduction band. The top is r²SCAN's, whose error differs between kinds of state, so a small shift between two crystals with unlike tops may be the functional's.", "The sites of As are numbered as the structure lists them, and a value without a site is the mean over its atoms.", "A positive shift is a higher binding energy than the reference's. The initial-state part is from the level's depth in the ground state, and the screening part is positive where the hole is screened less well than in the reference. Satellites, vibrations and surfaces are left out.", "The level's depth is from the crystal's own cell, and the screening part from two runs of the supercell with the same settings, with the hole and without. There the hole's atom is a species of its own, and the others may have softer PAW files.", "The reference was calculated at its measured structure."], "caution": "Some of these results are doubtful; see the notes after them.", "values": {"binding_energy_from_the_valence_band_top_eV": 40.08, "binding_energy_shift_eV": -1.62, "initial_state_part_eV": -1.73, "screening_part_eV": 0.11, "binding_energy_from_the_valence_band_top_by_site_eV": {"As1": 39.7, "As2": 39.57, "As3": 40.26, "As4": 40.58, "As5": 40.61, "As6": 39.68, "As7": 39.61, "As8": 40.64}, "binding_energy_shift_by_site_eV": {"As1": -2.0, "As2": -2.13, "As3": -1.44, "As4": -1.12, "As5": -1.09, "As6": -2.02, "As7": -2.09, "As8": -1.06}, "initial_state_part_by_site_eV": {"As1": -2.12, "As2": -2.23, "As3": -1.44, "As4": -1.24, "As5": -1.23, "As6": -2.14, "As7": -2.23, "As8": -1.18}, "screening_part_by_site_eV": {"As1": 0.12, "As2": 0.1, "As3": 0.0, "As4": 0.12, "As5": 0.14, "As6": 0.12, "As7": 0.14, "As8": 0.12}, "counted_from": "the valence band's top", "reference_counted_from": "the Fermi level"}, "structure": {"cell": {"a": 12.981, "b": 14.556, "c": 9.155, "beta": 134.81}, "sites": [["La", "4a", 0, 0.0405, 0], ["La", "4a", 0.1048, 0.4584, 0.304], ["La", "4a", 0.1833, 0.2218, 0.6023], ["La", "4a", 0.3898, 0.1973, 0.2067], ["As", "4a", 0.0803, 0.1286, 0.7864], ["As", "4a", 0.2029, 0.3772, 0.0967], ["As", "4a", 0.2926, 0.1274, 0.4276], ["As", "4a", 0.3136, 0.0256, 0.6752], ["As", "4a", 0.3201, 0.3735, 0.9687], ["As", "4a", 0.3947, 0.3725, 0.6937], ["As", "4a", 0.479, 0.1188, 0.9879], ["As", "4a", 0.4858, 0.2477, 0.6289]], "relaxed_in": "r²SCAN", "starting_structure": "a measured one from the Crystallography Open Database"}, "ground_state": {"method": "r²SCAN", "program": "our DFT code", "energy_above_hull_meV_per_atom": 0, "magnetic_order": "none"}, "notes_on_the_results": {"notes": ["In the supercell of the reference, arsenic, the hole raises the Fermi level by 0.2 eV, so these energies may all be too low by up to that much.", "The remaining notes are on the crystal's structure and ground state.", "At its size, the gap in r²SCAN is typically 20 to 40% too narrow, by our tests, and can be under half the real one."]}, "run_times": {"this_property": ["Our DFT code, r²SCAN DFPT permittivity and Born charges with their ground state (24 atoms, 60 k-points, 60-point k-mesh for the density and further k-points of its own for the field's response): 2.9 min on 16 vCPUs (AMD EPYC).", "pydefect, image-charge correction: 2 s on 4 vCPUs (Intel Xeon).", "Its runs, timed or not, include those on its reference."]}}